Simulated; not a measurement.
{"formula": "C30H14CuF8O4", "space_group": "P-1", "property": "orbital make-up of the electronic states", "method": {"name": "r²SCAN+rVV10, with Löwdin's projections of the states", "program": "our DFT code", "known_error": "In our tests on 61 crystals, our DFT code and VASP agreed within 0.05 eV on a centre and 1 point on a share nine times in ten, but another choice of orbitals often changes a share by 10 to 60% of itself, and typically moves a centre by 0.1 eV, or by 0.3 for an early metal's d and 0.7 for a metal's p."}, "notes": ["Our DFT code projects the states on free atoms' orbitals, made orthogonal by Löwdin's method, and our own script averages over energy, so counts and shares are approximate.", "A shell's centre is the mean energy of the middle 80% of its filled states, over all its element's atoms, and its marks are the means around their 10% and 90% points. Its count includes its share of the bonds, so a formally empty shell has one too.", "What a shell has below the lowest energy that is counted, as in the 2s bands of N, O and F, is left out, so its count can be short.", "Energies are from the valence-band top, and states are counted down to −12 eV. A shell may have gaps between its marks, so its centre is a mean and needn't be a level. Weight in a distant band can pull a mark far out, and the centre too.", "The shares of the highest filled and the lowest empty state are means over any states that are degenerate with them. Those within 0.3 eV can differ, since a flatter band nearby can outweigh that state.", "The rest of the states lies in shells that aren't named, such as most elements' outer s, or in no orbital, as between the atoms. Most metals' empty p shells aren't projected on, so their neighbours' counts and shares take in part of that weight.", "The remaining notes are on the crystal's structure and ground state.", "Without a U, the gap in r²SCAN+rVV10 of a compound with moments on an open d shell can be several times too narrow.", "r²SCAN+rVV10 can choose the wrong magnetic order, or give one to a crystal that really has none."], "caution": "The crystal's structure or ground state is in some doubt; see the notes after the results.", "structure": {"cell": {"a": 7.075, "b": 7.113, "c": 12.154, "alpha": 97.98, "beta": 101.33, "gamma": 96.56}, "sites": [["Cu", "1a", 0, 0, 0], ["H", "2i", 0.003, 0.3714, 0.652], ["H", "2i", 0.151, 0.3772, 0.9228], ["H", "2i", 0.2136, 0.6777, 0.8431], ["H", "2i", 0.2833, 0.7921, 0.4995], ["H", "2i", 0.3357, 0.3938, 0.6106], ["H", "2i", 0.3236, 0.9017, 0.3218], ["H", "2i", 0.4869, 0.2572, 0.2324], ["C", "2i", 0.0233, 0.3088, 0.5694], ["C", "2i", 0.0758, 0.1466, 0.3545], ["C", "2i", 0.1079, 0.8588, 0.6192], ["C", "2i", 0.1031, 0.0526, 0.2426], ["C", "2i", 0.1369, 0.7815, 0.5141], ["C", "2i", 0.2092, 0.3208, 0.5476], ["C", "2i", 0.2304, 0.2394, 0.4418], ["C", "2i", 0.2391, 0.9244, 0.2417], ["C", "2i", 0.2704, 0.823, 0.1417], ["C", "2i", 0.2797, 0.4081, 0.8888], ["C", "2i", 0.3152, 0.5746, 0.8435], ["C", "2i", 0.3901, 0.5207, 0.1961], ["C", "2i", 0.4159, 0.2831, 0.8931], ["C", "2i", 0.4167, 0.6876, 0.1502], ["C", "2i", 0.4823, 0.6128, 0.8016], ["O", "2i", -0.0032, 0.0946, 0.155], ["O", "2i", 0.1841, 0.8329, 0.041], ["F", "2i", 0.2291, 0.487, 0.2386], ["F", "2i", 0.2631, 0.9506, 0.6983], ["F", "2i", 0.3869, 0.1252, 0.9397], ["F", "2i", 0.4118, 0.2533, 0.4212]], "relaxed_in": "r²SCAN+rVV10", "starting_structure": "a measured one from the Crystallography Open Database"}, "values": {"filled_shells": {"Cu 3d": {"electrons_per_atom": 9.2, "centre_eV": -2.36, "lower_mark_eV": -4.8, "upper_mark_eV": -1.2}, "H 1s": {"electrons_per_atom": 0.7, "centre_eV": -6.06, "lower_mark_eV": -9.7, "upper_mark_eV": -3.8}, "C 2p": {"electrons_per_atom": 2.6, "centre_eV": -5.27, "lower_mark_eV": -9.7, "upper_mark_eV": -1.1}, "O 2p": {"electrons_per_atom": 4.7, "centre_eV": -4.45, "lower_mark_eV": -8.3, "upper_mark_eV": -1.0}, "F 2p": {"electrons_per_atom": 5.2, "centre_eV": -6.27, "lower_mark_eV": -9.6, "upper_mark_eV": -3.5}}, "shares_within_0.3_eV_of_the_valence_band_top_percent": {"O 2p": 52, "Cu 3d": 29, "C 2p": 14, "F 2p": 1, "the rest": 4}, "shares_within_0.3_eV_of_the_conduction_band_bottom_percent": {"Cu 3d": 57, "O 2p": 30, "C 2p": 7, "the rest": 6}, "shares_of_the_highest_filled_state_percent": {"O 2p": 52, "Cu 3d": 28, "C 2p": 15, "F 2p": 1, "the rest": 4}, "shares_of_the_lowest_empty_state_percent": {"Cu 3d": 57, "O 2p": 29, "C 2p": 7, "the rest": 6}, "other_spins_edge_below_the_valence_band_top_eV": 0.42, "other_spins_edge_above_the_conduction_band_bottom_eV": 0.71, "top_and_bottom_have_opposite_spins": true}, "ground_state": {"method": "r²SCAN+rVV10", "program": "our DFT code", "energy_above_hull_meV_per_atom": 321, "magnetic_order": "ferromagnetic", "kind_of_order_is_decided_in_this_method": false}, "notes_on_the_results": {"notes": ["The remaining notes are on the crystal's structure and ground state.", "The magnetic order is undecided, since the lowest states are too close to rank with confidence. The spins lie 7.1 Å or more apart and hardly couple, so they would be paramagnetic at all but the lowest temperatures."]}, "run_times": {"this_property": ["Our DFT code, r²SCAN+rVV10 single point with density of states (57 atoms, 48 k-points, 320-point k-mesh for the density of states, spin-polarised): 19 min on 16 vCPUs (Intel Xeon)."]}}